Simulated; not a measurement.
{"formula": "MoNiB", "space_group": "Pnma", "property": "relaxed structure and formation energy", "method": {"name": "r²SCAN", "program": "dft", "known_error": "On alloys and other crystals with few anions or none in our tests, it missed measured formation enthalpies by 0.05 eV per atom and volumes by 1.5% on average. Its competing phases and elements may have used any of our builds. Put on one zero, their energies agreed within 0.13 meV per atom in nine of ten, but about one magnetic run in fifty ended in another state."}, "notes": ["A learned potential took the relaxation's first steps, and DFT finished it. No distortion of lower symmetry was looked for, except any that an order of spins or orbitals brings, so the crystal may be unstable against one.", "The hull is built from a list of measured and predicted phases of these elements, in the same method. Most of those were relaxed by a learned potential and then loosely by DFT, which in a few left the potential's cell as it was.", "In our tests the cohesive energies of 22 transition metals missed by 0.4 eV per atom on average, and a compound carries its elements' errors in proportion.", "The states at the Fermi level are averaged over about 0.1 eV.", "The formation energy is relative to bcc Mo, ferromagnetic fcc Ni and α-rhombohedral B.", "Our list of phases has no other structure of this formula, so none was compared."], "values": {"formation_energy_eV_per_atom": -0.404, "energy_above_hull_meV_per_atom": 15, "cohesive_energy_eV_per_atom": 5.9, "band_gap_eV": 0.0, "states_at_fermi_level_per_eV_per_atom": 0.59, "unenhanced_sommerfeld_coefficient_mJ_per_K2_per_mol_of_atoms": 1.4, "density_g_per_cm3": 8.98, "volume_Å3_per_atom": 10.2, "magnetic_order": "none", "dimensions_of_bonding": 3, "is_polar": false, "nearest_neighbours_Å": {"Ni–B": 2.09, "Mo–B": 2.38}, "neighbours": {"Mo": "5 B (2 at 2.38, 2 at 2.39 and 1 at 2.41 Å), 6 Ni (2 at 2.58, 2 at 2.62 and 2 at 2.65 Å) and 4 Mo (2 at 2.78 and 2 at 3.05 Å)", "Ni": "4 B (2 at 2.09, 1 at 2.18 and 1 at 2.19 Å), 2 Ni at 2.44 Å and 6 Mo (2 at 2.58, 2 at 2.62 and 2 at 2.65 Å) [NiB₄ tetrahedron, angles 97 to 119°]", "B": "4 Ni (2 at 2.09, 1 at 2.18 and 1 at 2.19 Å) and 5 Mo (2 at 2.38, 2 at 2.39 and 1 at 2.41 Å)"}, "lowest_mixture_of_other_formulas": [{"formula": "Mo2NiB2", "space_group": "Immm", "share_of_atoms": 0.833, "formation_energy_eV_per_atom": -0.504, "structure_is_from": "the Materials Project"}, {"formula": "Ni", "share_of_atoms": 0.167}], "energy_above_that_mixture_meV_per_atom": 15}, "structure": {"cell": {"a": 5.714, "b": 3.246, "c": 6.601}, "sites": [["Mo", "4c", 0.0286, 0.25, 0.169], ["Ni", "4c", 0.1453, 0.25, 0.5572], ["B", "4c", 0.2721, 0.25, 0.871]], "relaxed_in": "r²SCAN", "before_relaxation": {"source": "a calculated one from the Alexandria database", "space_group": "Pnma", "cell": {"a": 5.753, "b": 3.269, "c": 6.654}, "sites": [["Mo", "4c", 0.0287, 0.25, 0.1692], ["Ni", "4c", 0.1456, 0.25, 0.5569], ["B", "4c", 0.2711, 0.25, 0.871]]}}, "notes_on_the_results": {"notes": ["The relaxed crystal is itself among the listed phases, one built by analogy with a form of MoCoB.", "No lower state came from starting with parallel or opposed spins."]}, "run_times": {"relaxation_and_ground_state": ["The learned potential PET-OMat, first guess at the structure, which DFT may not use (12 atoms): 7 s on 4 vCPUs (AMD EPYC).", "r²SCAN single point, 9 runs (12 atoms): from 11 s (256 k-points, light settings) to 29 s (270 k-points, spin-polarised, light settings) on 4 vCPUs (AMD EPYC), summing to 3.0 min.", "r²SCAN single point, 3 runs (spin-polarised, light settings): from 9 s (12 atoms, 270 k-points) to 23 s (24 atoms, 128 k-points) on 16 vCPUs (AMD EPYC), summing to 53 s.", "r²SCAN relaxation (12 atoms, 320 k-points, 6 steps): 13 s on 16 vCPUs (AMD EPYC).", "r²SCAN single point with band energies (12 atoms, 360 k-points, bands at 292 k-points): 9 s on 16 vCPUs (AMD EPYC).", "Together these used 32 vCPU-minutes."]}}